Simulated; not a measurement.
{"formula": "EuPt4Ag", "space_group": "F-43m", "property": "plasma frequency and Fermi velocity", "method": {"name": "r²SCAN", "program": "The DFT code and BoltzTraP2 26.3.1", "known_error": "In our tests on 28 metals, its plasma frequencies missed the measured ones by 13% in the median and were mostly too high, most of all in the magnets Fe and FeSn, at 1.7 and 2.6 times the measured."}, "notes": ["BoltzTraP2 interpolated the bands from 72 irreducible k-points. The sums over the Fermi surface are at 300 K, without spin–orbit coupling. The plasma frequency is Drude's, unscreened. All electrons are taken to have one mean free path λ, which isn't calculated. Correlations that make electrons heavier are left out.", "These are the figures of the magnetic order that is given, and can change much with that order.", "The remaining notes are on the crystal's structure and ground state.", "r²SCAN puts Eu's filled 4f levels too high, which narrows the gap of a compound of divalent Eu or closes it, and its volume can be 5% too small. It also binds trivalent Eu too weakly, by about 0.6 eV for each Eu atom beyond its usual error, in our test against measurement.", "r²SCAN can choose the wrong magnetic order in a metal."], "caution": "The crystal's structure or ground state is in some doubt; see the notes after the results.", "structure": {"cell": {"a": 7.585}, "sites": [["Eu", "4a", 0, 0, 0], ["Pt", "16e", 0.6247, 0.6247, 0.6247], ["Ag", "4c", 0.25, 0.25, 0.25]], "relaxed_in": "r²SCAN", "starting_structure": "a calculated one from the Alexandria database"}, "values": {"plasma_frequency_eV": 3.92, "rms_fermi_velocity_1e5_m_per_s": 3.75, "resistivity_times_mean_free_path_1e-16_ohm_m2": 14.2, "spin_polarisation_of_current_percent": -23}, "ground_state": {"method": "r²SCAN", "program": "dft", "energy_above_hull_meV_per_atom": 0, "magnetic_order": "ferromagnetic", "kind_of_order_is_decided_in_this_method": false}, "notes_on_the_results": {"notes": ["The mean plasma frequency is 2.43 eV for the majority spin and 3.07 eV for the minority spin, which add in squares. In these sums the two spins have 0.50 and 0.26 states per eV and atom, with root-mean-square velocities of 2.88 and 5.01 × 10⁵ m/s. With one relaxation time, the current's spin polarisation is 23%, in favour of the minority spin.", "The remaining notes are on the crystal's structure and ground state.", "The magnetic order is undecided, since the lowest states are too close to rank with confidence."]}, "run_times": {"this_property": ["r²SCAN single point with band energies, 2 runs (6 atoms, 1,024 k-points, spin-polarised): 74 s (bands at 35 k-points) and 82 s (bands at 72 k-points) on 4 vCPUs (Intel Xeon).", "r²SCAN single point with band energies (6 atoms, 1,024 k-points, bands at 320 k-points, spin-polarised): 68 s on 16 vCPUs (Intel Xeon).", "BoltzTraP2, band interpolation and Boltzmann transport, 2 runs (6 atoms, 17 bands): 20 s (35 irreducible k-points) and 20 s (72 irreducible k-points) on 4 vCPUs (AMD EPYC).", "Together these used 31 vCPU-minutes."]}}